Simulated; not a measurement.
{"material": "amorphous Al₅₉B₂₅Ti₁₆ oxide", "family": "silicate glasses and oxynitrides", "design": {"base": "Al", "second": "Ti", "second_percent": 16, "third": "B", "third_percent": 25, "fourth": null, "fourth_percent": 0, "nitrogen": 0}, "nominal_atomic_percent": {"Al": 22.87, "B": 9.69, "O": 61.24, "Ti": 6.2}, "method": "One cell of this glass, which learned potentials quenched from the melt and DFT then relaxed. One cell's values scatter about the glass's. Springs kept the hot anions from pairing. So fast a quench leaves more disorder than a real glass has, and the composition may really crystallise or unmix. VASP then calculated the cells in r²SCAN+rVV10 at one k-point, without spin. A cell counts as relaxed if no force is over 0.15 eV/Å. A learned potential proposes how the ions follow a strain or a field, and directions in which it slides are pinned. That can leave one cell's modulus a fifth too high. The moduli are Voigt's averages, an upper bound. Neighbours are counted within 1.32 times the cation's usual distance to its three nearest anions, and their means are over the cations. The mean bond length averages each kind of bond's median. The formation energy is from the elements' crystals and molecules, whose runs had their own cutoff and k-meshes, with no correction. The electrons' responses are plain r²SCAN's. The spectrum is of independent electrons on a finer mesh, with the empty bands raised by HSE06's shift. Tauc's line is fitted where α is 30,000 to 200,000 per cm, and no gap is given where it ends well below the cells' lowest transitions. The index is at 633 nm, from ε∞ in a finite field, with that spectrum's dispersion.", "check_against_measurements": {"summary": "Against measurements on dense films and bulk glasses of oxides and oxynitrides, this method's mean error, and its root-mean-square error in a change, were: density 1% low and 5% (45 cases); Young's modulus 18% low and 21% (29 cases); index 1% high and 3% (34 cases); dielectric constant κ 3% low and 37% (76 cases); Tauc gap 13% low and 23% (31 cases, and 1 with no value). Over amorphous materials of all sorts, they were 1% high and 2% for 50 bond lengths, and 1% high and 13% for 53 coordination numbers. No formation energy or thermal conductivity was compared.", "properties": {"density": {"bar": "met", "least_change_taken_as_resolved": "12%"}, "Young's modulus": {"bar": "missed, with an error in a change of 21% (23% among films), against a bar of 11% and 64% for predicting no change", "least_change_taken_as_resolved": "26%"}, "refractive index": {"bar": "missed, with an error in a change of 4.1% among films, against a bar of 3.5% and 19% for predicting no change", "least_change_taken_as_resolved": "7%"}, "dielectric constant κ": {"bar": "missed, with an error in a change of 37% (45% among films), against a bar of 15% and 90% for predicting no change", "least_change_taken_as_resolved": "57%"}, "Tauc gap": {"bar": "missed, with an error in a change of 23%, against a bar of 9% and 39% for predicting no change", "least_change_taken_as_resolved": "26%"}, "mean bond length": {"bar": "missed, with an error in a change of 2.7% among films, against a bar of 2% and 22% for predicting no change", "least_change_taken_as_resolved": "4%"}, "mean coordination number": {"bar": "missed, with an error in a change of 13% (15% among films), against a bar of 10% and 69% for predicting no change", "least_change_taken_as_resolved": "17%"}}}, "atoms_in_the_cell": {"Al": 22, "B": 10, "O": 60, "Ti": 6}, "density_g_per_cm3": 3.186, "youngs_modulus_gpa": 142.583, "mean_coordination": 4.526, "mean_bond_length_angstrom": 1.765, "formation_energy_ev_per_atom": -3.053, "static_dielectric_constant": 10.104, "refractive_index": 1.789, "tauc_gap_ev": 4.401, "bulk_modulus_gpa": 114.385, "shear_modulus_gpa": 55.168, "electronic_dielectric_constant": 3.121, "hse06_gap_between_levels_at_gamma_ev": 4.04, "failures": [], "structure_from_the_learned_potential": {"cubic_cell_side_angstrom": 10.035, "positions_angstrom": {"Al": [[4.441, 5.235, 5.057], [1.326, 5.351, 8.426], [4.183, 2.166, 4.906], [8.815, 8.624, 6.709], [6.239, 4.307, 9.851], [3.233, 3.341, 8.462], [4.153, 8.665, 5.035], [1.571, 2.32, 6.446], [9.818, 6.948, 4.007], [5.18, 0.091, 0.246], [4.128, 7.032, 7.511], [9.261, 9.671, 3.68], [9.417, 4.456, 2.726], [6.952, 0.983, 8.061], [1.476, 8.122, 8.757], [5.845, 4.068, 7.037], [8.596, 3.613, 7.239], [3.815, 0.365, 7.271], [7.909, 9.845, 0.685], [6.656, 0.44, 5.226], [7.384, 4.578, 4.51], [2.239, 0.652, 0.071]], "B": [[8.442, 5.957, 7.963], [6.803, 8.585, 3.734], [8.82, 3.417, 0.15], [0.263, 0.951, 1.425], [9.01, 1.883, 5.237], [9.652, 1.519, 8.972], [1.828, 3.22, 3.709], [1.204, 0.083, 7.402], [3.539, 6.847, 1.927], [2.429, 6.252, 4.696]], "O": [[2.288, 7.294, 1.898], [3.077, 2.246, 9.925], [7.488, 9.87, 6.757], [0.459, 1.244, 7.848], [9.298, 2.958, 8.896], [7.451, 5.319, 8.704], [4.581, 7.733, 2.185], [1.459, 0.837, 2.054], [4.916, 0.725, 5.684], [2.408, 9.824, 8.472], [0.558, 6.658, 9.485], [4.083, 8.648, 6.795], [6.458, 8.914, 0.047], [2.76, 4.94, 4.562], [3.365, 2.098, 7.209], [0.386, 8.562, 2.911], [1.901, 0.423, 6.271], [6.467, 0.905, 1.214], [0.47, 1.351, 0.117], [4.939, 5.739, 6.671], [2.503, 4.675, 9.7], [1.259, 6.81, 4.874], [3.656, 6.972, 4.759], [1.805, 3.907, 7.459], [6.539, 5.874, 0.795], [2.629, 3.266, 2.562], [9.762, 0.932, 4.668], [5.247, 7.128, 8.866], [5.894, 8.596, 4.736], [8.795, 5.501, 4.194], [7.435, 9.817, 3.662], [8.626, 8.165, 0.602], [7.39, 4.579, 6.243], [9.001, 8.266, 4.995], [0.542, 3.52, 3.619], [4.967, 4.003, 8.621], [9.547, 5.251, 7.601], [0.373, 8.894, 7.525], [1.278, 8.941, 0.343], [5.216, 3.541, 1.159], [5.254, 0.592, 8.562], [4.964, 3.57, 5.571], [7.017, 2.675, 7.648], [9.654, 3.909, 1.029], [9.684, 2.784, 6.08], [3.166, 9.491, 3.844], [7.639, 1.946, 5.142], [3.61, 9.889, 0.95], [2.398, 2.477, 4.77], [8.397, 0.693, 9.166], [5.217, 2.05, 3.422], [2.433, 6.808, 7.958], [7.702, 3.601, 3.016], [7.113, 7.596, 2.889], [5.859, 5.375, 3.946], [3.98, 5.57, 1.846], [9.963, 6.15, 2.293], [9.091, 0.567, 1.9], [8.156, 7.31, 7.802], [7.49, 3.205, 0.377]], "Ti": [[5.812, 6.377, 2.39], [6.381, 2.513, 2.19], [3.314, 3.813, 1.072], [6.852, 7.225, 9.466], [2.329, 9.186, 2.363], [0.199, 7.464, 1.079]]}}, "structure_relaxed_by_dft": {"cubic_cell_side_angstrom": 10.052, "positions_angstrom": {"Al": [[4.453, 5.246, 5.078], [1.338, 5.368, 8.431], [4.196, 2.173, 4.922], [8.824, 8.635, 6.718], [6.245, 4.32, 9.871], [3.241, 3.343, 8.479], [4.156, 8.676, 5.047], [1.577, 2.325, 6.461], [9.842, 6.97, 4.004], [5.189, 0.093, 0.258], [4.146, 7.051, 7.534], [9.283, 9.69, 3.685], [9.438, 4.466, 2.735], [6.965, 0.983, 8.069], [1.479, 8.139, 8.772], [5.862, 4.076, 7.053], [8.616, 3.615, 7.251], [3.833, 0.364, 7.292], [7.92, 9.86, 0.686], [6.666, 0.447, 5.224], [7.404, 4.594, 4.519], [2.245, 0.651, 0.074]], "B": [[8.453, 5.967, 7.977], [6.809, 8.596, 3.734], [8.833, 3.419, 0.156], [0.258, 0.957, 1.423], [9.033, 1.891, 5.235], [9.668, 1.52, 8.984], [1.836, 3.232, 3.724], [1.203, 0.08, 7.411], [3.542, 6.864, 1.927], [2.436, 6.261, 4.701]], "O": [[2.292, 7.326, 1.912], [3.081, 2.249, 9.948], [7.504, 9.891, 6.76], [0.455, 1.246, 7.855], [9.311, 2.961, 8.915], [7.453, 5.331, 8.718], [4.601, 7.738, 2.18], [1.459, 0.835, 2.05], [4.931, 0.737, 5.704], [2.408, 9.841, 8.487], [0.565, 6.67, 9.5], [4.094, 8.667, 6.808], [6.46, 8.92, 0.081], [2.774, 4.947, 4.56], [3.364, 2.091, 7.236], [0.373, 8.568, 2.91], [1.904, 0.421, 6.279], [6.476, 0.915, 1.217], [0.472, 1.344, 0.109], [4.951, 5.752, 6.694], [2.513, 4.685, 9.711], [1.264, 6.823, 4.876], [3.672, 6.982, 4.772], [1.813, 3.916, 7.472], [6.551, 5.882, 0.792], [2.638, 3.269, 2.57], [9.786, 0.94, 4.662], [5.262, 7.155, 8.889], [5.892, 8.632, 4.733], [8.81, 5.527, 4.191], [7.46, 9.823, 3.668], [8.636, 8.176, 0.587], [7.411, 4.587, 6.253], [9.023, 8.283, 5.003], [0.548, 3.539, 3.634], [4.981, 3.998, 8.638], [9.564, 5.254, 7.627], [0.365, 8.907, 7.537], [1.273, 8.955, 0.344], [5.223, 3.552, 1.17], [5.273, 0.58, 8.581], [4.964, 3.579, 5.598], [7.036, 2.675, 7.654], [9.675, 3.891, 1.046], [9.705, 2.789, 6.089], [3.168, 9.506, 3.859], [7.658, 1.951, 5.132], [3.616, 9.899, 0.956], [2.409, 2.482, 4.784], [8.403, 0.693, 9.183], [5.226, 2.065, 3.434], [2.445, 6.828, 7.973], [7.717, 3.622, 3.018], [7.107, 7.594, 2.893], [5.866, 5.372, 3.957], [3.97, 5.58, 1.838], [9.991, 6.156, 2.286], [9.104, 0.559, 1.896], [8.17, 7.324, 7.814], [7.498, 3.221, 0.379]], "Ti": [[5.816, 6.366, 2.393], [6.395, 2.523, 2.199], [3.317, 3.818, 1.076], [6.874, 7.244, 9.491], [2.331, 9.214, 2.376], [0.201, 7.475, 1.076]]}}, "run_times": ["melt and quench on the learned potential PET-MAD-S 1.6 (with VASP's single points, to correct its pressure), 6 runs (98 to 101 atoms): 4,385 to 7,080 s each on 4 vCPUs (AMD EPYC).", "r²SCAN+rVV10 relaxation in VASP, 6 runs (98 to 101 atoms): 279 to 1,692 s each on 16 vCPUs (AMD EPYC, Intel Xeon).", "r²SCAN response to a field in VASP, 4 runs (98 atoms): 809 to 1,149 s each on 16 vCPUs (AMD EPYC, Intel Xeon).", "r²SCAN+rVV10 force constants in VASP, 4 runs (98 atoms): 535 to 998 s each on 16 vCPUs (AMD EPYC, Intel Xeon).", "r²SCAN+rVV10 elastic constants in VASP, 6 runs (98 to 101 atoms): 715 to 1,029 s each on 16 vCPUs (AMD EPYC, Intel Xeon).", "HSE06 levels in VASP, 4 runs (98 atoms): 109 to 138 s each on 16 vCPUs (AMD EPYC).", "r²SCAN optical spectrum in VASP, 4 runs (98 atoms): 400 to 608 s each on 16 vCPUs (AMD EPYC, Intel Xeon)."]}